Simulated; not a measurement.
{"formula": "Cs2PaI2Br4", "space_group": "C2/m", "property": "refractive index and optical absorption", "method": {"name": "r²SCAN+rVV10 by independent particles, moved to HSE06's gap, without excitons, local fields, phonons or spin–orbit coupling", "program": "dft", "known_error": "We have no test on magnets, and in our tests on 54 other crystals with direct gaps over 1.2 eV, it missed the refractive index measured below the gap by 3% on average."}, "notes": ["Spin–orbit coupling, which is left out, splits a partly filled f shell, and may change the gap and this spectrum markedly.", "The onsets share the error of HSE06's gap. We have no test on such magnets, and in our tests on four magnetic dioxides of actinides HSE06 missed the measured gap by 0.3 eV on average.", "Coordinates of k are in the reciprocal axes of the conventional cell.", "The remaining notes are on the crystal's structure and ground state.", "Few compounds of Pa have been made, so a missing competing phase is likelier than usual.", "A partly filled 5f shell has several states in r²SCAN, and a calculation can end in one that is up to 0.1 eV per atom above the lowest, with another gap and another ranking of the magnetic orders.", "r²SCAN puts the filled 5f levels of protactinium too high and the empty ones too low, so the real gap may be much wider than r²SCAN's, as it was by 1.5 to 2 eV in our tests of three dioxides.", "With spin–orbit coupling a gap in r²SCAN+rVV10 is usually too narrow, so it needn't be nearer the real one than the gap without.", "r²SCAN+rVV10 can choose the wrong magnetic order, or give one to a crystal that really has none."], "caution": "Some of these results are doubtful; see the notes after them.", "values": {"refractive_index_at_long_wavelengths": 1.8, "electronic_permittivity": 3.23, "refractive_index_at_589_nm": 1.83, "refractive_index_at_589_nm_by_polarisation": {"at 24° from c": 1.81, "along b": 1.82, "at 23° from a": 1.86}, "birefringence_at_long_wavelengths": 0.046, "birefringence_at_589_nm": 0.053, "abbe_number": 35, "onset_of_direct_absorption_at_1_per_μm_eV": 4.38, "onset_above_band_gap_eV": 1.13, "onset_of_direct_absorption_at_10_per_μm_eV": 5.45, "direct_absorption_at_589_nm_per_μm": 0, "efficiency_of_an_ideal_solar_cell_0.5_μm_thick_by_direct_absorption_percent": 0.1}, "structure": {"cell": {"a": 14.179, "b": 7.893, "c": 6.461, "beta": 89.07}, "sites": [["Cs", "4i", 0.3437, 0, 0.747], ["Pa", "2a", 0, 0, 0], ["I", "4i", 0.1805, 0, 0.2486], ["Br", "8j", 0.0776, 0.2549, 0.7519]], "relaxed_in": "r²SCAN+rVV10", "starting_structure": "a calculated one from the Alexandria database"}, "ground_state": {"method": "r²SCAN+rVV10", "program": "dft", "energy_above_hull_meV_per_atom": 8, "magnetic_order": "ferromagnetic", "kind_of_order_is_decided_in_this_method": false}, "notes_on_the_results": {"notes": ["Every transition is moved up by 2.11 eV, which makes the least direct gap 3.25 eV, as in HSE06. That is also its band gap, to within 0.02 eV.", "The transition across r²SCAN+rVV10's least direct gap, at the zone-boundary point k = (1, 0, 0), is forbidden or nearly so: its Kane energy 2|p|²/m is under 0.01 eV. No transition at that point up to 3.0 eV higher has a mean Kane energy of 1 eV.", "Direct absorption that is under 1 per μm, but can still matter in a thick piece, begins at the least direct gap of 3.25 eV.", "Some polarisation reaches 1 per μm at 4.33 eV, and at 4.59 eV all of them do, a spread of 0.26 eV. The first polarisation lies along b and the last at 27° from c, 90° apart.", "Up to 10 eV, the mean ε₂, smoothed by 0.1 eV, has 5 peaks, of which the lowest in energy and the most prominent are 0.19 at 4.7 eV, 3.0 at 7.0 eV, 2.9 at 7.9 eV and 4.4 at 8.9 eV.", "The shift exceeds the gap that it corrects, so the strength of the absorption near the edge is uncertain. Where that absorption is strong, the index is uncertain too, even at long wavelengths. In a magnet one shift for all transitions is crude, and those within an ion's own shell, which colour many such crystals, are missing. With Pa, spin–orbit coupling could lower the edge by anything from almost nothing to about 1.2 eV, and no value from this spectrum is corrected for that. If p, d or f levels of Pa and I form a band edge, spin–orbit coupling mixes them, which can brighten a weak or forbidden transition, though not one that parity forbids, and can shrink the spread between polarisations. r²SCAN+rVV10 misplaces the f levels of Pa, so the transitions from or to them are unreliable.", "The remaining notes are on the crystal's structure and ground state.", "The ground state's moments on protactinium are the spins alone, without the orbital moments that spin–orbit coupling brings. The real moments on protactinium, and their order, may be quite different, or they may vanish.", "The magnetic order is undecided, since the lowest states are too close to rank with confidence.", "The gap depends on the order: in r²SCAN+rVV10 and on the same k-points, another state, with opposed spins and no net moment, has a gap that is 0.07 eV wider."]}, "run_times": {"this_property": ["HSE06 single point with band energies, 2 runs (9 atoms, 30 k-points, bands at 4 k-points, spin-polarised): 3.9 to 8.3 min each on 16 vCPUs (Intel Xeon).", "PBEsol+U single point, 2 runs (9 atoms, 9 k-points, spin-polarised): 9 to 12 s each on 4 vCPUs (Intel Xeon).", "PBEsol+U search for the lowest filling of the orbitals (9 atoms, 9 k-points, spin-polarised, light settings): 7 s on 4 vCPUs (Intel Xeon).", "r²SCAN+rVV10 single point with independent-particle optics, 2 runs (9 atoms, 144 k-points, spin-polarised): 64 s (1 k-point for the optics, 29 empty bands) and 3.2 min (73 empty bands, k·p interpolation between the k-points) on 16 vCPUs.", "Together these used 4.4 vCPU-hours."]}}